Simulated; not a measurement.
{"formula": "KBa2BiO5", "space_group": "Immm", "property": "refractive index and optical absorption", "method": {"name": "r²SCAN by independent particles, moved to HSE06's gap, without excitons, local fields, phonons or spin–orbit coupling", "program": "dft", "known_error": "In our tests on 54 crystals with direct gaps over 1.2 eV, it missed the refractive index measured below the gap by 3% on average, while Abbe numbers were about a quarter too high, and absorption near the edge was often only half the measured."}, "notes": ["If p, d or f levels of Bi form a band edge, spin–orbit coupling mixes them, which can brighten a weak or forbidden transition, though not one that parity forbids, and can shrink the spread between polarisations.", "The onsets share the error of HSE06's gap. In our tests on 150 semiconductors to which it gave 1 to 4 eV, HSE06 missed the measured gap by 0.3 eV on average, and was up to about 1 eV too narrow in ionic ones.", "The remaining notes are on the crystal's structure and ground state.", "The gap in r²SCAN is typically 20 to 30% too narrow, by our tests."], "structure": {"cell": {"a": 4.28, "b": 6.478, "c": 12.221}, "sites": [["K", "2a", 0, 0, 0], ["Ba", "4j", 0.5, 0, 0.2764], ["Bi", "2c", 0.5, 0.5, 0], ["O", "2d", 0.5, 0, 0.5], ["O", "8l", 0, 0.2203, 0.3726]], "relaxed_in": "r²SCAN", "starting_structure": "a calculated one from the Alexandria database"}, "values": {"refractive_index_at_long_wavelengths": 1.95, "electronic_permittivity": 3.81, "refractive_index_at_589_nm": 2.02, "refractive_index_at_589_nm_by_polarisation": {"along a": 1.99, "along b": 2.0, "along c": 2.07}, "birefringence_at_long_wavelengths": 0.066, "birefringence_at_589_nm": 0.078, "abbe_number": 17, "onset_of_direct_absorption_at_1_per_μm_eV": 3.31, "onset_above_band_gap_eV": 0.36, "onset_of_direct_absorption_at_10_per_μm_eV": 3.81, "direct_absorption_at_589_nm_per_μm": 0, "efficiency_of_an_ideal_solar_cell_0.5_μm_thick_by_direct_absorption_percent": 2.3}, "ground_state": {"method": "r²SCAN", "program": "dft", "energy_above_hull_meV_per_atom": 42, "magnetic_order": "none"}, "notes_on_the_results": {"notes": ["Every transition is moved up by 0.95 eV, which makes the least direct gap 2.97 eV, as in HSE06. The band gap in HSE06 is 2.95 eV, and without phonons nothing is absorbed between the two.", "The transition across r²SCAN's least direct gap, at Γ, is forbidden or nearly so: its Kane energy 2|p|²/m is under 0.01 eV. The first transition at that point whose mean Kane energy is 1 eV or more lies 0.74 eV higher.", "Direct absorption that is under 1 per μm, but can still matter in a thick piece, begins at the least direct gap of 2.97 eV.", "Some polarisation reaches 1 per μm at 3.19 eV, and at 3.65 eV all of them do, a spread of 0.47 eV. By axis, it is first reached at 3.65 eV along a, 3.35 eV along b and 3.19 eV along c.", "Up to 10 eV, the mean ε₂, smoothed by 0.1 eV, has peaks of 3.0 at 4.2 eV, 5.4 at 6.6 eV and 4.0 at 9.5 eV.", "Sunlight (AM1.5G) offers 2.2 mA/cm² above the band gap of 2.95 eV, of which a film 500 nm thick on a mirror, with no reflection at its front, absorbs 0.9. With only the radiative loss of a perfect absorber with that gap, a film's efficiency would be 2.3%."]}, "run_times": {"this_property": ["HSE06 single point with band energies (9 atoms, 72 k-points, bands at 2 k-points): 11 s on 16 vCPUs (AMD EPYC).", "r²SCAN single point with independent-particle optics (9 atoms, 120 k-points, 60-point k-mesh for the optics, 81 bands, k·p interpolation between the k-points): 22 s on 4 vCPUs (Intel Xeon).", "r²SCAN single point with independent-particle optics (9 atoms, 120 k-points, 1 k-point for the optics, 25 empty bands): 19 s on 4 vCPUs (Intel Xeon).", "Together these used 5.7 vCPU-minutes."]}}